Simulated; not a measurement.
{"formula": "EuCr2As2", "space_group": "I4/mmm", "property": "magnetic ground state among collinear orders", "method": {"name": "r²SCAN", "program": "dft", "known_error": "On metals of V to Ni other than oxides and halides in our tests, it told rightly whether a magnet has a net moment or is an antiferromagnet in 82 of 96, made strong magnets' net moments 14% too large on average, and gave moments to 13 of 22 that have no magnetic order. Its competing phases and elements may have used one too. Put on one zero, their energies agreed within 0.13 meV per atom in nine of ten, but about one magnetic run in fifty ended in another state."}, "notes": ["The moments are spins alone, and a site's is that within a sphere whose radius is about 0.4 of its atom's shortest bond.", "r²SCAN puts Eu's filled 4f levels too high, which narrows the gap of a compound of divalent Eu or closes it, and its volume can be 5% too small.", "r²SCAN can give a metal moments that are too large, or that the real one lacks, and can choose the wrong order.", "r²SCAN's large moments on Cr made several metals' volumes over 5% too large in our tests."], "caution": "Some of these results are doubtful; see the notes after them.", "values": {"magnetic_order": "antiferromagnetic", "kind_of_order_is_decided_in_this_method": true, "net_moment_μB_per_formula_unit": 0.0, "site_moments_μB": {"Eu": [6.81, -6.81], "Cr": [3.13, -3.13], "As": [0.03, -0.03]}, "list_of_orders": [{"order": "the ground state's order (spins opposed in all of the Cr–Cr pairs at 2.87 Å, none at 6.08 Å and half of the Cr–Eu pairs at 3.66 Å)", "energy_meV_per_magnetic_atom": -154}, {"order": "spins opposed in all of the Cr–Cr pairs at 2.87 Å, all at 6.08 Å and half of the Cr–Eu pairs at 3.66 Å", "energy_meV_per_magnetic_atom": -139}, {"order": "spins opposed in half of the Cr–Cr pairs at 2.87 Å, half at 6.08 Å and 3/4 of the Cr–Eu pairs at 3.66 Å", "energy_meV_per_magnetic_atom": -39}, {"order": "parallel spins", "energy_meV_per_magnetic_atom": 0}, {"order": "Cr opposed to Eu (spins opposed in none of the Cr–Cr pairs at 2.87 Å, none at 6.08 Å and all of the Cr–Eu pairs at 3.66 Å)", "energy_meV_per_magnetic_atom": 9.5}]}, "structure": {"cell": {"a": 4.045, "c": 12.203}, "sites": [["Eu", "2a", 0, 0, 0], ["Cr", "4d", 0, 0.5, 0.25], ["As", "4e", 0, 0, 0.3728]], "relaxed_in": "r²SCAN", "starting_structure": "a calculated one from the Materials Project"}, "measured": ["The measured magnetic order of its Cr atoms is antiferromagnetic, in a G-type pattern (quoted by Filsinger et al., arXiv:1701.03127, 2017).", "The measured magnetic order of its Eu atoms is ferromagnetic (quoted by Filsinger et al., arXiv:1701.03127, 2017).", "The measured ordered moment of its Cr atoms is 1.7 ± 0.4 μB, by neutron diffraction (quoted by Jin et al., arXiv:1811.07343, 2018).", "A real order can be non-collinear, or repeat over a longer distance than any of the few arrangements that are calculated.", "An ordered moment that is measured by neutrons includes the orbital part, and in an antiferromagnet is lowered by zero-point fluctuations of the spins, while a calculated one is the spin within a sphere."], "ground_state": {"method": "r²SCAN", "program": "dft", "energy_above_hull_meV_per_atom": 0}, "notes_on_the_results": {"notes": ["By their coarse meshes of k-points, the list's energies can be several meV off.", "Cr spins are opposed in all of the Cr–Cr pairs at 2.86 Å and in none at 4.05 Å. Eu spins are parallel out to 5.72 Å, and opposed in all of the Eu–Eu pairs at 6.74 Å and in none at 8.09 Å. The spins form alternating (100) layers, 2.0 Å apart.", "This is the lowest state found from nine collinear starts. The list's distances and energies, per Eu or Cr atom, are from rougher runs with fewer k-points, on the structure relaxed from parallel spins. With the two compared states relaxed and with the full k-points, this state lies 181 meV per Eu or Cr atom below parallel spins. The list leaves out further states, from −31 up.", "In its magnetic order, a distortion shifts atoms by up to 0.01 Å, which is averaged out in the structure that is given."]}}